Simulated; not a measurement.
{"property": "XPS core-level shifts at a defect", "host": "germanium", "formula": "Ge", "space_group": "Fd-3m", "defect": "N on a site of Ge next to Sn on a site of Ge", "symbol": "N_Ge–Sn_Ge(+1)", "charge": 1, "series": ["Core-level shifts of Sn in germanium", "Core-level shifts of the host's atoms around a guest on a site of Ge next to Sn on a site of Ge in germanium"], "method": "Every value is calculated by DFT, and not measured, in the plane-wave PAW program VASP 6.6.1. The cell has 216 sites, on the measured lattice (at 298 K, doi:10.1107/S0021889875010965), with one mean-value k-point, a cutoff of 410 eV, a finer grid for the density than usual and the PAW files Ge_GW, N and Sn_d. The Ge that gets a hole has Ge_d_GW instead, whose d shell is in the valence, both with the hole and without, but not in the relaxation or the table of atoms. The start is the lowest state of this charge in an earlier search of many sites, shapes and spins, in r²SCAN and HSE06. Its relaxation is in the meta-GGA r²SCAN, as a closed shell. That state's bonds, charges and core levels are used to choose at most three atoms, within 5.5 Å of the defect. On that structure, r²SCAN, the screened hybrid HSE06 and the GGA PBEsol give each one's binding energy as the difference of two total energies (ΔSCF), without and with a whole core hole. Its electron leaves the cell, the valence electrons relax, and the atoms and the other core electrons are held. The hole has no spin, and there is no spin–orbit coupling. Such an energy holds a constant of the PAW file, so only its shift is given, from a reference in the same supercell. Our own code aligns each cell with the perfect one by its far atoms' core levels, and takes out the potential of a charged defect's images, as Kumagai and Oba's point charges (Phys. Rev. B 89, 195205) in the crystal's calculated static permittivity. Bader charges are from critic2, with the smooth valence density summed in the whole density's basins, so they can differ from all-electron ones. The warm-ups start from neutral atoms' density, which in a charged cell draws a harmless warning from VASP's mixer (BRMIX).", "definitions": "A positive shift is to a higher binding energy. It's that between two peaks of one sample, with one Fermi level, in the limit of few defects. A defect that moves the Fermi level also moves all the peaks together, which isn't counted. A charged defect's own potential is counted, with no screening by free carriers or by a nearby defect of the other sign. The initial-state part is from the Kohn–Sham core level in the ground state, and the screening part is the rest, which is negative where the electrons screen the hole better than at the reference. The final state is the one that an SCF with a closed shell reached, and there are no satellites, widths or intensities. Few atoms lie beside a dilute defect, so a shift doesn't show that its peak could be seen. A small v is a vacancy.", "lab_check": "This method missed its lab check, whose mark was a mean miss of 25%. On 36 shifts of a host's atom with one or two known bonds changed, r²SCAN's mean miss was 0.63 eV, or 56% of the measured shifts' mean size (59% in HSE06 and 52% in PBEsol). Of the 34 that were measured at 0.3 eV or more, it gave 33 the right sign and 1 almost no shift, but it gave the smaller shift of Si–H in silicon the wrong sign. All are lines of O, C, Si, Ge or As, so no metal's line was checked, and none was measured at a lone defect in a bulk crystal. They are of the same bond at a surface, at an interface or in a film, where its strain, screening and charge differ. Our shift was too large in 13 of the 14 where our defect was charged (mostly O–H), and too small in 15 of the 22 where it was neutral. On 6 shifts between two forms of a guest, mostly in heavily doped or implanted samples, r²SCAN's mean miss was 2.55 eV (89%), with every sign right. Most of that miss is from two shifts in SiO₂ between forms of opposite charge, which it made about 2.5 times too large.", "known_error": "In our tests in r²SCAN, a cell about twice as large moved 35 shifts at 16 charged defects by a mean 0.02 eV (1.5% of their mean size) and at most 0.08, and 12 shifts at 6 neutral ones by a mean 0.04 eV (6%) and at most 0.15, at a deep defect in silicon. A cutoff of 600 eV with harder PAW files for the light elements moved 20 shifts by a mean 0.01 eV (0.7%). Like atoms' core levels in the perfect cells differ by up to 0.04 eV, and mostly by under 0.01, so a shift of under 0.1 eV means little. Searching 61 defects again, with three times the random moves, found a lower state at 7 of their 183 stable charges (4%).", "notes": ["With one k-point, atoms that should be alike beside a deep defect in silicon can differ in their places and shifts, and the most shifted of them is the one given. This host's narrow gap probably gives it the same error."], "lines": [{"line": "Sn 3d", "atom": "Sn1", "which": "the defect's own Sn", "neighbours_in_r²SCAN": "1 N at 2.29 Å and 3 Ge at 2.63 to 2.64 Å", "Bader_charge_in_r²SCAN_e": 0.64, "against": "the line of Sn_Ge(0) in the same crystal", "note": "With the hole the lowest empty level lies only 0.03 eV in r²SCAN above the highest filled one, at this k-point, and the far atoms feel only part of the charge that they do of a hole in the perfect crystal (71% in r²SCAN). So some charge may have fallen towards that hole, or another final state may lie close by, and this shift is less sure.", "shift_eV": {"r²SCAN": 0.78, "HSE06": 0.86}, "no_value": {"PBEsol": "With the core hole, a level was partly filled."}, "agreement_between_methods": "The two methods agree on the sign. They span 0.08 eV, or 10% of their mean size.", "parts_in_r²SCAN_eV": {"initial_state": 0.75, "screening": 0.03}, "alignment_and_images_included_in_r²SCAN_eV": 0.12, "reference_sites_in_r²SCAN": [{"neighbours": "4 Ge at 2.58 Å", "Bader_charge_e": 0.32}]}, {"line": "N 1s", "atom": "N2", "which": "the defect's own N", "neighbours_in_r²SCAN": "3 Ge at 2.09 to 2.10 Å and 1 Sn at 2.29 Å", "Bader_charge_in_r²SCAN_e": -1.34, "against": "the line of N_Ge(-1) in the same crystal", "no_value": {"r²SCAN": "With the core hole, a level was partly filled."}}, {"line": "Ge 2p", "atom": "Ge3", "which": "the Ge whose bonds the defect changes most, or one of several such, which is on or near a site of its own, 2.1 Å from the nearest part of the defect", "neighbours_in_r²SCAN": "1 N at 2.09 Å and 3 Ge at 2.49 to 2.52 Å", "Bader_charge_in_r²SCAN_e": 0.37, "against": "the line of Ge in the perfect crystal", "note": "With the hole the lowest empty level lies only 0.05 eV in r²SCAN above the highest filled one, at this k-point. So some charge may have fallen towards that hole, or another final state may lie close by, and this shift is less sure.", "shift_eV": {"r²SCAN": 0.81, "HSE06": 0.89}, "no_value": {"PBEsol": "With the core hole, holes spilt into the valence band."}, "agreement_between_methods": "The two methods agree on the sign. They span 0.08 eV, or 9% of their mean size.", "parts_in_r²SCAN_eV": {"initial_state": 0.76, "screening": 0.05}, "alignment_and_images_included_in_r²SCAN_eV": 0.15, "reference_sites_in_r²SCAN": [{"neighbours": "4 Ge at 2.45 Å", "Bader_charge_e": 0.0}]}], "structure_in_r²SCAN": {"shape": "One Sn lies 0.30 Å from a 4-fold site of Ge, with 1 N at 2.29 Å and 3 Ge at 2.63 to 2.64 Å. One N lies on a 4-fold site of Ge, with 3 Ge at 2.09 to 2.10 Å and 1 Sn at 2.29 Å. Those two atoms are 2.29 Å apart.", "largest_force_eV_per_Å": 0.02, "triplet_above_the_closed_shell_at_this_structure_and_k_point_eV": 0.37, "references": {"N_Ge(-1)": "One N lies 0.86 Å from a 4-fold site of Ge, with 3 Ge at 1.94 to 1.95 Å.", "Sn_Ge(0)": "One Sn lies on a 4-fold site of Ge, with 4 Ge at 2.58 Å."}, "primitive_cell_Å": ["0.0000 2.8289 -2.8289", "-2.8285 -2.8288 0.0000", "0.0000 2.8289 2.8289"], "supercell_matrix": [[3, 6, 3], [3, 0, 3], [3, 0, -3]], "nearest_image_Å": 17}, "run_times": ["r²SCAN relaxation in VASP, with core levels and a triplet's single point, 3 runs (216 atoms): 894 to 1,896 s each on 16 vCPUs (AMD EPYC).", "r²SCAN relaxation of the perfect cell in VASP, with core levels (216 atoms): 403 s on 16 vCPUs (AMD EPYC).", "r²SCAN single point in VASP, and its Bader charges in critic2, 4 runs (216 atoms): 765 to 1,316 s each on 16 vCPUs (AMD EPYC).", "r²SCAN single points without a core hole and with each, in VASP, from a semilocal warm-up, 5 runs (216 atoms): 1,013 to 1,965 s each on 16 vCPUs (AMD EPYC, Intel Xeon).", "HSE06 single point without a core hole, in VASP, from a semilocal warm-up, 5 runs (216 atoms): 1,335 to 2,708 s each on 16 vCPUs (AMD EPYC, Intel Xeon).", "HSE06 single point with a core hole, in VASP, from a semilocal warm-up, 4 runs (216 atoms): 1,995 to 3,289 s each on 16 vCPUs (AMD EPYC, Intel Xeon).", "PBEsol single points without a core hole and with each, in VASP, from a semilocal warm-up, 4 runs (216 atoms): 379 to 1,259 s each on 16 vCPUs (AMD EPYC).", "PBEsol single point without a core hole, in VASP, from a semilocal warm-up (216 atoms): 180 s on 16 vCPUs (AMD EPYC)."]}